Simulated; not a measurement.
{"step": "OH* → H* + O*", "face": "Ru(10-15)", "about": "Part of a network of reactions for the thermal atomic layer deposition of Ru on itself. The slab was cut from the crystal at rev-vdW-DF2's lattice (a = 2.711, c = 4.276 Å), and is 7.2 Å thick, with its lowest 50% of atoms held. It has narrow (0001) terraces, between steps of both close-packed sorts. In rev-vdW-DF2's tests of this slab with Cl, CO and an adatom, a finer k-mesh than the energies' moved an energy of adsorption by up to 0.01 eV (0.6%), a wider cell (where the site was the same) by 0.01 eV (0.6%), and more held layers by 0.13 eV (7.0%), where the percentages are of those energies' mean size.", "method": "Plane-wave PAW DFT in our DFT code. rev-vdW-DF2 made the structures and vibrations, from starts that learned potentials proposed, and r²SCAN+rVV10, optB88-vdW and RPBE are single points on those structures. optB88-vdW is close kin to rev-vdW-DF2, so their agreement shows little, and RPBE has no dispersion, so it binds large fragments too weakly. A star marks what is adsorbed. Each fragment is alone in its cell on a clean face, where a film that grows is crowded and rough. Energies are electronic, with no zero-point energy unless they say so. The slab is Ru80, with its lowest 40 atoms held, in a cell of 1.35 nm² by 22.5 Å, with a dipole correction. Its k-mesh is 2×2 shifted for structures and 3×3 for energies, which are extrapolated from a Gaussian smearing of 0.2 eV. Each energy had a search for lower electronic states. rev-vdW-DF2's also tested for a magnet, and the other methods have spin only where it found one. Wavenumbers are with the slab held still, so by the reduced mass the stretch of a bond to one of its atoms is too low, by up to about half where that atom is much the lighter. Reactants and products are each at their lowest found, and apart, from runs that aren't among those timed here. Atoms count as bonded within 1.22 times the sum of their covalent radii plus 0.1 Å, and hollows of different stacking aren't told apart.", "search": "The learned potential PET-MAD began 18 scans and 40 guesses with the bonds half made, and refined the lowest, which it also tried at 24 other places. Another learned potential climbed from 32 copies of the lowest tops. DFT tried 2 of the lowest paths, and a lower one may exist. Moves between sites and conformers are taken to be faster than the step. One calculator jumped between all these structures, which is the likely cause of any warning on its trajectory's energy.", "known_errors": ["Against 15 barriers of small molecules on Ru, Rh, Ir and NiAl, derived from measurements (three are those of functionals that match molecular beams, one of them RPBE), the mean absolute error was 0.41 eV (46% of the mean size) in rev-vdW-DF2, 0.50 (55%) in r²SCAN+rVV10, 0.35 (39%) in optB88-vdW and 0.16 (18%) in RPBE. On average rev-vdW-DF2 put the 7 from the gas 0.56 eV (77%) too low, the 5 splittings on the surface 0.29 eV (31%) too low and the 3 recombinations 0.28 eV (22%) too high. In rev-vdW-DF2, 29 differences between them of over 0.2 eV (0.87 on average) were 58% off, and 86% had the right sign. So rev-vdW-DF2 missed our pass mark (0.2 eV and 25%, with differences under 50% off and 85% right in sign). RPBE met it. Trends between faces are barely tested. No measured case had a halogen, a precursor or a large ligand, or was on Mo or a silicide.", "A random 162 steps were searched again on PET-MAD alone, about three times as hard and from another seed. In rev-vdW-DF2 its top was over 0.1 eV lower (about 14% of a typical barrier) in 24, and that much higher in 11. Only 10 of the lower ones were converged saddles that lead to the products, and those were at most 0.5 eV lower.", "As a test of the program alone, VASP made r²SCAN+rVV10 single points on the same structures for 1099 steps of smaller fragments without spin. Its barriers differed from our DFT code's by a mean 0.004 eV (0.6% of their mean size), and by at most 0.03."], "outcome": "The top is a saddle that was converged on DFT's forces, with a negative curvature along its mode. DFT relaxations from its two sides gave the structures before and after it. Those could stop at 0.05 eV/Å, so either may be a shelf and no true minimum.", "top_above_the_reactants_eV": {"rev-vdW-DF2": 0.87, "r²SCAN+rVV10": 0.95, "optB88-vdW": 0.94, "RPBE": 1.01, "range": "0.14 eV, 15% of their mean size (0.08 eV without RPBE)"}, "reaction_energy_eV": {"rev-vdW-DF2": -0.39, "r²SCAN+rVV10": -0.43, "optB88-vdW": -0.38, "RPBE": -0.34, "range": "0.09 eV, 23% of their mean size (0.05 eV without RPBE)", "signs": "agree"}, "rates": {"about": "By transition-state theory, at kT/h over the highest in free energy of the top and the two sides, with no tunnelling, diffusion or count of equivalent paths. Where two fragments meet, a constant is per site, and is to be multiplied by both coverages. The adsorbate's atoms vibrate harmonically on a rigid slab, with imaginary modes and those under 50 cm⁻¹ raised to that, which understates the entropy of what is loosely bound.", "°C": [200, 300, 400], "forward": {"rev-vdW-DF2_zero_point_change_to_the_top_eV": -0.21, "rev-vdW-DF2_prefactor_over_the_top_at_300_°C_per_s": "4.3e+12", "log10_rate_constant_per_s": {"rev-vdW-DF2": [5.5, 6.8, 7.7], "r²SCAN+rVV10": [4.7, 6.1, 7.1], "optB88-vdW": [4.7, 6.1, 7.2], "RPBE": [4.0, 5.6, 6.7], "range": [1.5, 1.2, 1.0], "range_without_RPBE": [0.8, 0.7, 0.6]}}, "backward": {"rev-vdW-DF2_zero_point_change_to_the_top_eV": -0.09, "rev-vdW-DF2_prefactor_over_the_top_at_300_°C_per_s": "1.0e+13", "log10_rate_constant_per_s": {"rev-vdW-DF2": [0.4, 2.7, 4.3], "r²SCAN+rVV10": [-0.8, 1.7, 3.4], "optB88-vdW": [-0.2, 2.2, 3.9], "RPBE": [-0.4, 2.0, 3.7], "range": [1.2, 1.0, 0.9], "range_without_RPBE": [1.2, 1.0, 0.9]}}}, "in_rev-vdW-DF2": {"apart": {"OH*": "O to 2 Ru", "H*": "H to 2 Ru", "O*": "O to 2 Ru"}, "along_the_path": {"before": {"eV_against_the_top_on_the_structures_mesh": -0.86, "parting_O1–H2_Å": 0.98, "bonded": "O to 2 Ru"}, "top": {"eV_against_the_top_on_the_structures_mesh": 0.0, "parting_O1–H2_Å": 1.42, "bonded": "O to 2 Ru"}, "after": {"eV_against_the_top_on_the_structures_mesh": -0.87, "parting_O1–H2_Å": 3.05, "bonded": "O to 2 Ru; H to 3 Ru"}}, "at_the_top": {"bonds_to_the_slab_Å": {"O1–Ru(s)": [1.99, 1.99]}, "bader_charge_e": -0.75, "bader_charges_e": {"O1": -0.86, "H2": 0.11}, "work_function_eV": {"clean": 4.87, "with_it": 5.0}, "d_band_centre_of_the_bonded_atoms_when_clean_eV": -1.32, "largest_move_of_a_slab_atom_Å": 0.06, "wavenumbers_cm-1": "1323i 218 305 491 511 769", "structure_Å": "O1 0.00 0.00 0.88; H2 -1.11 -0.12 0.00; Ru(s) 0.95 1.45 -0.09; Ru(s) 1.24 -1.22 -0.09"}}, "run_times": ["a search for a fragment's poses with the learned potential PET-MAD (82 atoms): 105 s on 16 vCPUs (AMD EPYC).", "a search for a step's saddles with the learned potential PET-MAD (82 atoms): 738 s on 16 vCPUs (AMD EPYC).", "rev-vdW-DF2 search for a saddle and its ends in our DFT code, with the learned potential PET-MAD choosing the steps (82 atoms): 856 s on 16 vCPUs (AMD EPYC).", "rev-vdW-DF2 relaxation of a slab in our DFT code (80 atoms): 45 s on 16 vCPUs (AMD EPYC).", "rev-vdW-DF2 single point on a slab in our DFT code, with a search for lower electronic states, 3 runs (80 to 82 atoms): 29 to 407 s each on 16 vCPUs (AMD EPYC).", "r²SCAN+rVV10 single point on a slab in our DFT code, with a search for lower electronic states, 2 runs (80 to 82 atoms): 155 to 156 s each on 16 vCPUs (AMD EPYC).", "optB88-vdW single point on a slab in our DFT code, with a search for lower electronic states, 2 runs (80 to 82 atoms): 54 to 136 s each on 16 vCPUs (AMD EPYC).", "RPBE single point on a slab in our DFT code, with a search for lower electronic states, 2 runs (80 to 82 atoms): 37 to 51 s each on 16 vCPUs (AMD EPYC).", "searches for saddles and their ends with a learned potential, and not DFT (82 atoms): 30 s on one shared H100.", "rev-vdW-DF2 force constants of an adsorbate by finite differences in our DFT code (82 atoms): 379 s on 16 vCPUs (AMD EPYC)."]}